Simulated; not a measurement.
{"formula": "Ti8C3N2", "space_group": "C2/m", "property": "plasma frequency and Fermi velocity", "method": {"name": "r²SCAN", "program": "The DFT code and BoltzTraP2 26.3.1", "known_error": "In our tests on 28 metals, its plasma frequencies missed the measured ones by 13% in the median and were mostly too high, most of all in the magnets Fe and FeSn, at 1.7 and 2.6 times the measured."}, "notes": ["BoltzTraP2 interpolated the bands from 1025 irreducible k-points. The sums over the Fermi surface are at 300 K, without spin–orbit coupling. The plasma frequency is Drude's, unscreened. All electrons are taken to have one mean free path λ, which isn't calculated. Correlations that make electrons heavier are left out."], "values": {"plasma_frequency_eV": 2.66, "rms_fermi_velocity_1e5_m_per_s": 2.69, "resistivity_times_mean_free_path_1e-16_ohm_m2": 20.0, "lowest_plasma_frequency_eV": 2.07, "highest_plasma_frequency_eV": 3.13, "resistivity_times_mean_free_path_along_best_axis_1e-16_ohm_m2": 14.9, "resistivity_times_mean_free_path_along_worst_axis_1e-16_ohm_m2": 28.9}, "structure": {"cell": {"a": 10.485, "b": 6.056, "c": 5.248, "beta": 110.13}, "sites": [["Ti", "4i", 0.1207, 0, 0.742], ["Ti", "4i", 0.375, 0, 0.2726], ["Ti", "8j", 0.125, 0.241, 0.2652], ["C", "2a", 0, 0, 0], ["C", "4h", 0, 0.2522, 0.5], ["N", "4i", 0.2515, 0, 0.5077]], "relaxed_in": "r²SCAN", "starting_structure": "a calculated one from the Alexandria database"}, "ground_state": {"method": "r²SCAN", "program": "dft", "energy_above_hull_meV_per_atom": 17, "magnetic_order": "none"}, "notes_on_the_results": {"notes": ["The plasma frequency is 3.13 eV at 2° from a, 2.67 along b and 2.07 at 2° from the normal to the ab plane, with a root mean square of 2.66. On their own k-mesh, these sums have 0.45 states per eV and atom at the Fermi level.", "The resistivity times λ is 14.9 × 10⁻¹⁶ Ω m² at 3° from a, 20.8 along b and 28.9 at 3° from the normal to the ab plane, with a harmonic mean of 20.0."]}, "run_times": {"this_property": ["r²SCAN single point with band energies, 5 runs (13 atoms, 288 k-points): from 12 s (bands at 150 k-points) to 28 s (bands at 1,025 k-points) on 16 vCPUs (AMD EPYC), summing to 84 s.", "BoltzTraP2, band interpolation and Boltzmann transport, 3 runs (13 atoms, 6 bands): from 3 s (150 irreducible k-points) to 5 s (1,025 irreducible k-points) on 4 vCPUs (AMD EPYC), summing to 12 s.", "Together these used 23 vCPU-minutes."]}}